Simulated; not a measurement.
{"formula": "K2NaCu2Cl6", "space_group": "C2/m", "property": "band gap", "method": {"name": "HSE06, without phonons or spin–orbit coupling", "program": "dft", "known_error": "In our tests on 44 magnetic insulators of 3d metals, HSE06 missed the measured gap, mostly an edge of absorption, by 0.7 eV on average, and was usually too wide."}, "notes": ["The least direct gap is taken within one spin.", "HSE06's band edges were sought on its k-mesh, at points where the ground state's bands lie at or near their edges, and where its own levels pointed to a narrower gap. So a place that symmetry doesn't fix is usually taken from those bands, and is only rough.", "Coordinates of k are in the reciprocal axes of the conventional cell.", "The remaining notes are on the crystal's structure and ground state.", "r²SCAN binds monovalent Cu in halides too weakly against divalent Cu and the metal, by 0.3 to 0.5 eV for each Cu atom in our tests against measurement. So it makes the real CuCl, CuBr and CuI unstable, and halides with less Cu too stable.", "Without a U, r²SCAN+rVV10 can turn an insulating oxide or halide with moments into a metal.", "r²SCAN+rVV10 can give a metal moments that are too large, or that the real one lacks, and can choose the wrong order."], "caution": "The crystal's structure or ground state is in some doubt; see the notes after the results.", "structure": {"cell": {"a": 12.478, "b": 6.977, "c": 7.415, "beta": 118.58}, "sites": [["K", "4i", 0.2238, 0, 0.7005], ["Na", "2a", 0, 0, 0], ["Cu", "4i", 0.4469, 0, 0.2831], ["Cl", "4i", 0.249, 0, 0.1387], ["Cl", "8j", 0.0623, 0.251, 0.3168]], "relaxed_in": "r²SCAN+rVV10", "starting_structure": "a calculated one from the Alexandria database"}, "values": {"band_gap_eV": 0.08, "gap_type": "indirect", "valence_top_at": "zone-boundary point k = (0, 0, 0.5)", "conduction_bottom_at": "near k = (1, 0.46, −0.5)", "least_direct_gap_eV": 0.4, "least_direct_gap_at": "zone-boundary point k = (0.5, 0.5, −0.5)", "sizes_of_the_largest_moments_within_atomic_spheres_μB": {"Cu": 0.35}}, "ground_state": {"method": "r²SCAN+rVV10", "program": "dft", "energy_above_hull_meV_per_atom": 56, "band_gap_eV": 0.0, "magnetic_order": "ferromagnetic", "kind_of_order_is_decided_in_this_method": false}, "notes_on_the_results": {"notes": ["Both edges belong to the minority spin.", "The remaining notes are on the crystal's structure and ground state.", "The magnetic order is undecided, since the lowest states are too close to rank with confidence.", "The ground state's Fermi level lies about 0.2 eV above a gap of about 0.4 eV, with 1 electron between them for every 11 atoms, and about 0.2 eV below a gap of about 3.1 eV, with 1 hole between them for every 11 atoms."]}, "run_times": {"this_property": ["HSE06 single point with band energies, 3 runs (11 atoms, 48 k-points, spin-polarised): from 52 s (bands at 7 k-points) to 72 s (bands at 6 k-points) on 16 vCPUs (Intel Xeon), summing to 3.2 min.", "PBEsol+U single point, 2 runs (11 atoms, 12 k-points, spin-polarised): 5 s each on 4 vCPUs (AMD EPYC).", "PBEsol+U search for the lowest filling of the orbitals (11 atoms, 12 k-points, spin-polarised, light settings): 14 s on 4 vCPUs (AMD EPYC).", "Together these used 53 vCPU-minutes."]}}